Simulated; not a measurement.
{"formula": "V5MoRu4", "space_group": "P4/mmm", "property": "magnetic moments under pressure", "method": {"name": "r²SCAN, from cells of slightly less and more volume with the shape and atoms relaxed, at 0 K", "program": "dft", "known_error": "In our tests of r²SCAN on three strongly magnetic metals, the net moment's fall with pressure was within 12% of the measured one in two of them, but three times too small in YFe₂, and in 29 crystals whose d ln m/d ln V was 1 or more, another meta-GGA found no magnetic order in half, and typically differed by a factor of two in the rest."}, "notes": ["The remaining notes are on the crystal's structure and ground state.", "r²SCAN can give a metal moments that are too large, or that the real one lacks, and can choose the wrong order."], "values": {"log_moment_slope_with_log_volume": 4.92, "hydrostatic_bulk_modulus_GPa": 249}, "structure": {"cell": {"a": 3.005, "c": 15.045}, "sites": [["V", "1a", 0, 0, 0], ["V", "2g", 0, 0, 0.1992], ["V", "2g", 0, 0, 0.4004], ["Mo", "1d", 0.5, 0.5, 0.5], ["Ru", "2h", 0.5, 0.5, 0.0986], ["Ru", "2h", 0.5, 0.5, 0.298]], "relaxed_in": "r²SCAN", "starting_structure": "a calculated one from the Alexandria database"}, "ground_state": {"method": "r²SCAN", "program": "dft", "energy_above_hull_meV_per_atom": 22, "magnetic_order": "ferromagnetic"}, "notes_on_the_results": {"notes": ["With 2% less and more volume (steps of 0.02 in ln V), and the shape and atoms relaxed, in the same magnetic order, the pressure changes by +5.22 and −4.76 GPa, which is a bulk modulus of 249 GPa. Each 1% of volume changes a by 0.34% and c by 0.33%.", "The integral of the spin density's size, which is 0.43 μB per atom, changes by −9.44% when squeezed and by +10.26% when stretched, so d ln m/d ln V is 4.92. The net moment changes by −0.134 and +0.126 μB per formula unit."]}, "run_times": {"this_property": ["r²SCAN relaxation in a fixed cell, 5 runs (10 atoms, 676 k-points, spin-polarised): from 15 s (2 steps) to 27 s (3 steps) on 16 vCPUs, summing to 1.8 min."]}}